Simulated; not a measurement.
{"formula": "Sr2ScAsO6", "space_group": "Fm-3m", "property": "orbital make-up of the electronic states", "method": {"name": "r²SCAN, with Löwdin's projections of the states", "program": "our DFT code", "known_error": "In our tests on 61 crystals, our DFT code and VASP agreed within 0.05 eV on a centre and 1 point on a share nine times in ten, but another choice of orbitals often changes a share by 10 to 60% of itself, and typically moves a centre by 0.1 eV, or by 0.3 for an early metal's d and 0.7 for a metal's p."}, "notes": ["Our DFT code projects the states on free atoms' orbitals, made orthogonal by Löwdin's method, and our own script averages over energy, so counts and shares are approximate.", "A shell's centre is the mean energy of the middle 80% of its filled states, over all its element's atoms, and its marks are the means around their 10% and 90% points. Its count includes its share of the bonds, so a formally empty shell has one too.", "What a shell has below the lowest energy that is counted, as in the 2s bands of N, O and F, is left out, so its count can be short.", "Energies are from the valence-band top, and states are counted down to −12 eV, or −17 for As 4s. A shell may have gaps between its marks, so its centre is a mean and needn't be a level. Weight in a distant band can pull a mark far out, and the centre too.", "The shares of the highest filled and the lowest empty state are means over any states that are degenerate with them. Those within 0.3 eV can differ, since a flatter band nearby can outweigh that state.", "The rest of the states lies in shells that aren't named, such as most elements' outer s, or in no orbital, as between the atoms. Most metals' empty p shells aren't projected on, so their neighbours' counts and shares take in part of that weight.", "The empty d shell of Sr is projected on for the shares, and not for the counts.", "The d shells of Sr and Sc are wide enough to take in part of the neighbours' states, so their weight in the filled states can be too high.", "The remaining notes are on the crystal's structure and ground state.", "The gap in r²SCAN is typically 20 to 30% too narrow, by our tests."], "values": {"filled_shells": {"Sc 3d": {"electrons_per_atom": 1.3, "centre_eV": -3.06, "lower_mark_eV": -5.9, "upper_mark_eV": -1.5}, "As 4s": {"electrons_per_atom": 0.6, "centre_eV": -9.11, "lower_mark_eV": -9.7, "upper_mark_eV": -8.9}, "As 4p": {"electrons_per_atom": 1.1, "centre_eV": -5.38, "lower_mark_eV": -5.8, "upper_mark_eV": -5.0}, "O 2p": {"electrons_per_atom": 5.1, "centre_eV": -2.33, "lower_mark_eV": -5.4, "upper_mark_eV": -0.6}}, "shares_within_0.3_eV_of_the_valence_band_top_percent": {"O 2p": 98, "Sr 4d": 2, "the rest": 1}, "shares_within_0.3_eV_of_the_conduction_band_bottom_percent": {"Sc 3d": 36, "As 4s": 31, "O 2p": 19, "Sr 4d": 2, "the rest": 12}, "shares_of_the_highest_filled_state_percent": {"O 2p": 99, "the rest": 1}, "shares_of_the_lowest_empty_state_percent": {"Sc 3d": 37, "As 4s": 31, "O 2p": 17, "Sr 4d": 2, "the rest": 12}}, "structure": {"cell": {"a": 7.811}, "sites": [["Sr", "8c", 0.25, 0.25, 0.25], ["Sc", "4a", 0, 0, 0], ["As", "4b", 0.5, 0.5, 0.5], ["O", "24e", 0.265, 0, 0]], "relaxed_in": "r²SCAN", "starting_structure": "a calculated one from the Alexandria database"}, "ground_state": {"method": "r²SCAN", "program": "our DFT code", "energy_above_hull_meV_per_atom": 28, "magnetic_order": "none"}, "run_times": {"this_property": ["Our DFT code, r²SCAN single point with density of states, 2 runs (10 atoms, 6×6×6 k-mesh, 12×12×12 k-mesh for the density of states): 13 to 14 s each on 4 vCPUs (AMD EPYC).", "Of these, the runs added for the analysis of the shells (methods run: r²SCAN) used 52 vCPU-seconds.", "Of these, the runs added for the analysis of the band edges (methods run: r²SCAN) used 56 vCPU-seconds.", "A calculation may also rest on runs that weren't added for it."]}}